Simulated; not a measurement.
{"formula": "LuNbO4", "space_group": "P2/c", "property": "point defect", "of": {"defect": "interstitial H"}, "method": {"name": "HSE06 supercell at one k-point, with the atoms held where r²SCAN left them after a search in PBEsol, and corrected for its size", "program": "VASP 6.6.1, with our DFT code for the band gap and the permittivities, and pydefect 0.10.1 for the correction", "known_error": "Hydrogen's levels were 0.09 eV from measured ones on average in eight semiconductors, though in wide gaps it came out deep where a shallow state is also seen."}, "notes": ["Charges from +1 to −1 were calculated, in a supercell of 96 atoms whose images lie 10.7 Å apart. There, at one mean-value k-point, away from Γ, VASP relaxed twelve defect structures with PBEsol, and then, with r²SCAN, the best at each charge that the defect held. A relaxation stops, often at its first step in the second functional, once it is predicted to gain under 4 meV more in the first or 8 meV in the second, and that gain is counted. One that runs out of steps may have up to 50 meV left. The size correction (after Kumagai and Oba) uses a static permittivity of 15 to 23 by axis.", "Only its likeliest places were calculated, so a lower one may have been missed. Only the nearest neighbours are listed, so longer bonds may be left out.", "The remaining notes are on the crystal's structure and ground state.", "In a wide-gap oxide of Ti, V, Nb, Ta, Mo or W, the gap in r²SCAN is typically 0 to 15% below the measured edge of absorption, by our tests."], "caution": "Some of these results are doubtful; see the notes after them.", "structure": {"cell": {"a": 5.051, "b": 5.358, "c": 5.246, "beta": 95.29}, "sites": [["Lu", "2e", 0, 0.2409, 0.25], ["Nb", "2f", 0.5, 0.7088, 0.25], ["O", "4g", 0.2503, 0.0744, 0.5891], ["O", "4g", 0.2605, 0.4403, 0.9799]], "relaxed_in": "r²SCAN", "starting_structure": "a calculated one from the Materials Project"}, "values": {"host_band_gap_eV": 4.97, "stable_charges": [1, 0, -1], "transition_levels": [{"charges": "+1/0", "above_valence_band_eV": 3.93, "below_conduction_band_eV": 1.04}, {"charges": "0/-1", "above_valence_band_eV": 4.07, "below_conduction_band_eV": 0.9}]}, "ground_state": {"method": "r²SCAN", "program": "our DFT code", "energy_above_hull_meV_per_atom": 0, "magnetic_order": "none"}, "notes_on_the_results": {"notes": ["VASP then ran HSE06 on three of the defect's structures and on the perfect cell, with the atoms held. Those are the states that were stable in r²SCAN or might become so, and the hybrid hasn't tested any other charge. The valence-band top is the perfect cell's highest level, moved by r²SCAN's step from its k-point to the true top, and the gap of 5.0 eV is HSE06's by our DFT code.", "As the Fermi level rises through the gap, the defect's charge goes from +1 to 0, then −1. (+1/0) lies 3.93 eV above the valence-band top and 1.04 eV below the conduction-band bottom. (0/−1) lies 4.07 eV above the valence-band top and 0.90 eV below the conduction-band bottom.", "Counting from the valence-band top, the study from r²SCAN's energies, in the same gap, has (+1/−1) at 3.90 eV.", "At a charge of +1, it has 1 O at 1.00 Å. At a charge of 0, with one unpaired electron and 90% of the atoms' spin on one Nb, it has 1 O at 0.98 Å. At a charge of −1, it has 1 Nb at 1.87 Å, 3 O at 2.13 to 2.24 Å and 1 Lu at 2.42 Å.", "The charge 0 is stable by only 0.07 eV, which is within this method's error, so it may not be stable at all. In such a compound of Nb, HSE06's gap may be too wide as well as too narrow, and the levels' depths err with it.", "Another form of this crystal is 5 meV per atom lower, so this one may be unstable to a distortion that this supercell can't hold."]}, "run_times": {"this_property": ["Our DFT code, r²SCAN single point (12 atoms, 72 k-points): 8 s on 4 vCPUs (Intel Xeon).", "Our DFT code, HSE06 single point with band energies (12 atoms, 40 k-points, bands at 3 k-points): 52 s on 16 vCPUs (AMD EPYC).", "Our DFT code, r²SCAN single point with band energies (12 atoms, 160 k-points, bands at 4 k-points): 13 s on 4 vCPUs (Intel Xeon).", "Our DFT code, r²SCAN DFPT Γ-point phonons, permittivity and Born charges with their ground state (12 atoms, 72 k-points, further k-points of its own for the field's response): 25 s on 16 vCPUs (AMD EPYC).", "pydefect, finite-size charge corrections, 14 runs: 2 to 3 s each on 4 vCPUs, summing to 29 s.", "Its runs, timed or not, include those on the perfect crystal, and the semilocal search for the defect's structures."]}}